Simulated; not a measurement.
{"formula": "WO3", "space_group": "Pm", "property": "band gap", "method": {"name": "HSE06, without phonons or spin–orbit coupling, but for the values that name the coupling", "program": "dft"}, "notes": ["HSE06's band edges were sought on its k-mesh, at points where the ground state's bands lie at or near their edges, and where its own levels pointed to a narrower gap. So a place that symmetry doesn't fix is usually taken from those bands, and is only rough.", "The change that spin–orbit coupling makes to the gap is from HSE06 made self-consistent with it.", "Coordinates of k are in the reciprocal axes of the conventional cell."], "caution": "The crystal's structure or ground state is in some doubt; see the notes after the results.", "structure": {"cell": {"a": 7.648, "b": 7.25, "c": 8.109, "beta": 100.1}, "sites": [["W", "1a", 0, 0, 0], ["W", "1a", 0.4863, 0, 0.0336], ["W", "1b", 0.5998, 0.5, 0.6068], ["W", "2c", 0.2194, 0.2549, 0.6977], ["W", "2c", 0.8427, 0.2444, 0.3269], ["O", "1a", 0.2333, 0, 0.6457], ["O", "1a", 0.2919, 0, 0.1196], ["O", "1a", 0.7708, 0, 0.9365], ["O", "1a", 0.865, 0, 0.4137], ["O", "1b", 0.2127, 0.5, 0.7809], ["O", "1b", 0.7062, 0.5, 0.808], ["O", "1b", 0.8517, 0.5, 0.2741], ["O", "2c", 0.0515, 0.2924, 0.5176], ["O", "2c", 0.0731, 0.1794, 0.8594], ["O", "2c", 0.4074, 0.3259, 0.5945], ["O", "2c", 0.4257, 0.185, 0.8882], ["O", "2c", 0.6419, 0.18, 0.1864], ["O", "2c", 0.7104, 0.3208, 0.4971], ["O", "2c", 0.9911, 0.1818, 0.1766]], "relaxed_in": "r²SCAN", "starting_structure": "a calculated one from the Materials Project"}, "values": {"band_gap_eV": 4.04, "gap_type": "indirect, but nearly direct", "valence_top_at": "near k = (0.5, 0.3, 0)", "conduction_bottom_at": "near k = (0.18, 0.17, 0.24)", "least_direct_gap_eV": 4.07, "least_direct_gap_at": "near k = (0.25, 0.2, 0.25)", "band_gap_with_spin_orbit_eV": 3.93, "least_direct_gap_with_spin_orbit_eV": 3.96}, "measured": ["Measured on WO3 (monoclinic, P21/c): band gap 2.79 eV (powder, sheet-like crystals with predominant {002} facets).", "Measured on WO3 (P21/c): band gap 2.75 eV.", "Measured on WO3 (monoclinic): band gap 2.6 eV (approximate value).", "Measured on WO3 (P21/c): smallest direct gap 3.5 eV (direct optical gap, photoelectrochemical)."], "ground_state": {"method": "r²SCAN", "program": "dft", "energy_above_hull_meV_per_atom": 59, "band_gap_eV": 3.11, "band_gap_with_spin_orbit_eV": 3.0, "magnetic_order": "none"}, "notes_on_the_results": {"notes": ["The remaining notes are on the crystal's structure and ground state.", "The crystal lies 59 meV per atom above another structure of this formula, a measured one (COD 2106293) in space group P-1."], "on_the_method": {"known_error": "In our tests on 35 oxides of early transition metals to which it gave over 4 eV, HSE06's gap was always wider than the measured one, mostly an edge of absorption, by 1.0 eV on average."}}, "run_times": {"this_property": ["HSE06 single point with band energies, 2 runs (28 atoms): 29 s (8 k-points, bands at 4 k-points) and 63 s (18 k-points, bands at 10 k-points) on 16 vCPUs (AMD EPYC).", "HSE06+SOC single point with band energies (28 atoms, 8 k-points, bands at 4 k-points): 2.1 min on 32 vCPUs (AMD EPYC).", "Together these used 93 vCPU-minutes."]}}